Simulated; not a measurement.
{"formula": "AgRhS2", "space_group": "R-3m", "property": "lattice thermal conductivity", "of": {"temperature_K": 300}, "method": {"name": "harmonic phonons by finite displacements in r²SCAN", "program": "Our DFT code for the forces and phonopy 4.13 for the interpolation, with our own scripts for the force constants and sums", "known_error": "In our tests of r²SCAN, 11 of 136 crystals with a measured structure had an imaginary mode, and in 7 crystals whose lowest mode was at 20i to 73i cm⁻¹, VASP's lay within 9 cm⁻¹ of it."}, "notes": ["Wavevectors q are in the reciprocal axes of the conventional cell.", "The remaining notes are on the crystal's structure and ground state.", "r²SCAN puts Cu's and Ag's filled d levels too high, so such a compound's gap is typically 0.6 to 1.1 eV too narrow, and can close."], "values": {"conductivity_W_per_m_K": null}, "structure": {"cell": {"a": 3.534, "c": 21.439}, "sites": [["Ag", "3a", 0, 0, 0], ["Rh", "3b", 0, 0, 0.5], ["S", "6c", 0, 0, 0.1107]], "relaxed_in": "r²SCAN", "starting_structure": "a calculated one from the Open Quantum Materials Database"}, "ground_state": {"method": "r²SCAN", "program": "our DFT code", "energy_above_hull_meV_per_atom": 0, "magnetic_order": "none"}, "notes_on_the_results": {"notes": ["No conductivity was calculated, since the Boltzmann equation needs every phonon to be real.", "There are imaginary modes at 1 of the 8 wavevectors that were calculated. The lowest calculated mode is 21i cm⁻¹ at q = (0, 1/2, 1). It has 98% of its kinetic energy on Ag, and moves the atoms mostly perpendicular to c. Ag moves furthest. So the crystal would probably distort at 0 K, unless zero-point motion prevents it. Heat can make such a structure stable, which harmonic phonons can't show."]}, "run_times": {"this_property": ["Our DFT code, r²SCAN single point, 19 runs: from 8 s (4 atoms, 512 k-points) to 35 s (8 atoms, 256 k-points) on 4 vCPUs (AMD EPYC), summing to 7.7 min.", "Our DFT code, r²SCAN single point, 15 runs (16 atoms, 128 k-points): 16 to 20 s each on 16 vCPUs (AMD EPYC), summing to 4.5 min.", "Our DFT code, r²SCAN DFPT permittivity and Born charges with their ground state (4 atoms, 338 k-points, further k-points of its own for the field's response): 36 s on 4 vCPUs (AMD EPYC).", "phonopy, phonon spectrum and thermal properties from given force constants (4 atoms): 2 s on 4 vCPUs (Intel Xeon).", "phonopy, phonon density of states from given force constants (4 atoms): 2 s on 4 vCPUs (Intel Xeon).", "Together these used 1.8 vCPU-hours."]}}